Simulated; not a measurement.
{"series": "Knocking atoms off Si(100)-(2×1), with one H on each dimer atom, then modified (H replaced by Br: 1 in the cell, or 0.8 per nm²), along the normal", "what_changes": "the kicked atoms", "about": "These values are gathered from the members' own records, and the series may have further members that aren't given here. A pair of members is compared in the methods that have both. The methods disagree on it if two put it in opposite orders, each by more than any stated margin, and it's otherwise too close to tell if one is within that margin. Signs are counted likewise. A percentage is null where the mean size is within the margin. Agreement between methods doesn't show that they're right.", "quantities": [{"quantity": "the least kick that takes it off, in eV", "methods_and_checks": ["Molecular dynamics in r²SCAN in VASP, on few k-points, with each threshold found to within 3%. Where surfaces are compared, each has one site, chosen for its few bonds to the host, and beside a foreign atom if any is. It needn't be the easiest site. A group's atoms all get the same velocity, and the threshold for a recoil of just one of them could be quite different. A sample was searched again in other functionals. Three thresholds in r²SCAN were checked against electron-beam damage. A threshold's largest part is the energy to free an atom, which was checked by 24 elements' cohesive energies, without zero-point or spin–orbit terms. In r²SCAN those are a mean of 0.36 eV (6%) off, and the differences between elements 0.51 eV (25%), of which 94% have the right sign. The three thresholds meet the marks that were set beforehand, but those differences miss theirs, of 20%, so a comparison between elemental solids is rough."], "members": [{"member": "Br from atom 75, with 1 bond to Si", "r²SCAN": 4.8}, {"member": "SiBr from atom 70, with 3 bonds to Si", "note": "Si leaves. A weaker kick tears the group apart, so this doesn't show how strongly its leading atom is held. Its own record lists doubts.", "r²SCAN": 18.5}]}, {"quantity": "the frozen removal energy, in eV", "methods_and_checks": ["In VASP, on few k-points. The energy to take the kicked atoms far away with every atom frozen, theirs and the slab's, as single points on the r²SCAN structure. The slab and the free atoms are each neutral, and each the lowest that a few starting spins led to. The other methods start from r²SCAN's electronic states, and only rVV10 has long-range dispersion. Nothing relaxes, so it's more than a desorption energy. It can't be measured."], "members": [{"member": "Br from atom 75, with 1 bond to Si", "r²SCAN": 3.67, "r²SCAN+rVV10": 3.78, "PBEsol": 3.86, "RPBE": 3.36, "HSE06": 3.62}, {"member": "SiBr from atom 70, with 3 bonds to Si", "note": "Its own record lists doubts.", "r²SCAN": 6.41, "r²SCAN+rVV10": 6.65, "PBEsol": 6.42, "RPBE": 5.65, "HSE06": 6.48}], "agreement": {"margin": 0.1, "all methods": {"on_each_member's_sign": {"agree": 2, "disagree": 0}, "on_each_pair's_order": {"agree": 1, "disagree": 0}}, "r²SCAN+rVV10 against r²SCAN": {"on_each_member's_sign": {"agree": 2, "disagree": 0}, "on_each_pair's_order": {"agree": 1, "disagree": 0}, "mean_difference": 0.175, "mean_absolute_difference_as_percent_of_the_mean_size": 3.5, "mean_absolute_difference_in_changes_between_members_as_percent_of_their_mean_size": 4.7}, "PBEsol against r²SCAN": {"on_each_member's_sign": {"agree": 2, "disagree": 0}, "on_each_pair's_order": {"agree": 1, "disagree": 0}, "mean_difference": 0.1, "mean_absolute_difference_as_percent_of_the_mean_size": 2.0, "mean_absolute_difference_in_changes_between_members_as_percent_of_their_mean_size": 6.6}, "RPBE against r²SCAN": {"on_each_member's_sign": {"agree": 2, "disagree": 0}, "on_each_pair's_order": {"agree": 1, "disagree": 0}, "mean_difference": -0.535, "mean_absolute_difference_as_percent_of_the_mean_size": 10.6, "mean_absolute_difference_in_changes_between_members_as_percent_of_their_mean_size": 16.4}, "HSE06 against r²SCAN": {"on_each_member's_sign": {"agree": 2, "disagree": 0}, "on_each_pair's_order": {"agree": 1, "disagree": 0}, "mean_difference": 0.01, "mean_absolute_difference_as_percent_of_the_mean_size": 1.2, "mean_absolute_difference_in_changes_between_members_as_percent_of_their_mean_size": 4.4}}}]}